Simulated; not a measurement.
{"formula": "TlHgNpBr6", "space_group": "P312", "property": "effective masses", "method": {"name": "r²SCAN+rVV10 without spin–orbit coupling or phonons, as the bare bands' conductivity masses, averaged over each edge's carriers at 300 K", "program": "The DFT code and BoltzTraP2 26.3.1"}, "notes": ["A carrier's mass is the harmonic mean over directions.", "The distance to the next band is the least at one k-point, among the states within 0.1 eV of the edge.", "The moments are held in their order, which a real crystal may have lost at 300 K. Another order, even of nearly the same energy, can halve or double a heavy mass.", "Values are capped at 50 mₑ. A heavier mass is only rough, and the interpolation's noise can make it far too light.", "In reality an actinide's 5f bands are much changed by spin–orbit coupling and by correlation, which are left out, so the figures for any edge that is made of them are only a rough guide.", "The remaining notes are on the crystal's structure and ground state.", "A partly filled 5f shell has several states in r²SCAN, and a calculation can end in one that is up to 0.1 eV per atom above the lowest, with another gap and another ranking of the magnetic orders.", "The ground state's moments on neptunium are the spins alone, without the orbital moments that spin–orbit coupling brings. The real moments on neptunium, and their order, may be quite different, or they may vanish.", "r²SCAN puts the filled 5f levels of neptunium too high and the empty ones too low, so the real gap may be much wider than r²SCAN's, as it was by 1.5 to 2 eV in our tests of three dioxides.", "With spin–orbit coupling a gap in r²SCAN+rVV10 is usually too narrow, so it needn't be nearer the real one than the gap without.", "r²SCAN+rVV10 can choose the wrong magnetic order, or give one to a crystal that really has none."], "caution": "Some of these results are doubtful; see the notes after them.", "values": {"electron_mass_mₑ": 1.1, "electron_masses_by_direction_mₑ": {"in the ab plane": 1.1, "along c": 0.91}, "electron_density_of_states_mass_mₑ": 1.7, "effective_density_of_conduction_states_at_300_K_per_cm3": 5.5e+19, "distance_to_the_next_conduction_band_of_its_spin_eV": 0.24, "hole_mass_mₑ": 31, "hole_masses_by_direction_mₑ": {"in the ab plane": 22, "along c": "over 50"}, "hole_density_of_states_mass_mₑ": 14, "effective_density_of_valence_states_at_300_K_per_cm3": 1.3e+21, "distance_to_the_next_valence_band_of_its_spin_eV": 0.03}, "structure": {"cell": {"a": 7.401, "c": 6.494}, "sites": [["Tl", "1a", 0, 0, 0], ["Hg", "1d", "1/3", "2/3", 0.5], ["Np", "1e", "2/3", "1/3", 0], ["Br", "6l", 0.3655, 0.0035, 0.7382]], "relaxed_in": "r²SCAN+rVV10", "starting_structure": "a calculated one from the Alexandria database"}, "ground_state": {"method": "r²SCAN+rVV10", "program": "dft", "energy_above_hull_meV_per_atom": 132, "magnetic_order": "antiferromagnetic", "kind_of_order_is_decided_in_this_method": false}, "notes_on_the_results": {"notes": ["Holes: 22.5 mₑ in the ab plane and 140 along c, with a harmonic mean of 31.3. Their density-of-states mass, with all bands and valleys, is 13.9 mₑ. At the edge's own wavevector, the next band of its spin lies 0.15 eV lower. Among the states within 0.1 eV of the edge, that vertical distance falls to about 0.03 eV.", "The gap of these bands, 0.74 eV, is well under HSE06's, 1.82, so their edges may be other states than the real ones, or have other shapes.", "The magnetic cell is twice as large as the crystal's primitive cell. That folds the bands, so the next band can be the same one, brought from another wavevector.", "The remaining notes are on the crystal's structure and ground state.", "The crystal's relaxation moved far from the starting structure.", "The magnetic order is undecided, since the lowest states are too close to rank with confidence.", "The gap depends on the order: in r²SCAN+rVV10 and on the same k-points, another state, with a net moment of 4.0 μB per formula unit, has a gap that is 0.13 eV narrower."], "on_the_method": {"known_error": "We have no test on magnets or on bands as narrow as its holes', whose masses depend strongly on the functional, and whose real carriers often hop as small polarons."}}, "run_times": {"this_property": ["r²SCAN+rVV10 single point with band energies, 6 runs (18 atoms, 196 k-points, spin-polarised): from 45 s (bands at 2 k-points) to 7.1 min (bands at 320 k-points) on 16 vCPUs, summing to 24 min.", "BoltzTraP2, band interpolation and Boltzmann transport (18 atoms, 12 bands, 147 irreducible k-points): 4 s on 4 vCPUs (Intel Xeon).", "Together these used 6.4 vCPU-hours."]}}